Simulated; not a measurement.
{"formula": "DyScSb", "space_group": "P4/nmm", "property": "phonon-limited electrical resistivity", "method": {"name": "An attempt at harmonic phonons and their coupling to each spin's electrons by linear response in PBEsol, without spin–orbit coupling", "program": "our DFT code", "known_error": "It leaves out magnons and disorder of the spins, and in our tests it gave 0.24 to 0.79 times the measured resistivities of seven magnets that are ordered at 300 K, and Fe's current a polarisation of 21%, against 77% measured in a film (arXiv:2412.20531), but no crystal in those tests has 4f moments."}, "notes": ["It's in PBEsol since we don't run r²SCAN's linear response on magnets.", "The remaining notes are on the crystal's structure and ground state.", "Dy is calculated as trivalent, with its 4f electrons held in the core, so their moment and levels are left out. Its PAW file is pslibrary's, regenerated with an added f projector that was set by agreement with VASP.", "The ground state's values with spin–orbit coupling are our DFT code's without it, plus the changes that VASP finds in r²SCAN, since our DFT code can't add it with our PAW files that hold 4f electrons in the core."], "caution": "The crystal's structure or ground state is in some doubt; see the notes after the results.", "values": {"resistivity_300K_microohm_cm": null}, "structure": {"origin_choice": 2, "cell": {"a": 4.31, "c": 8.141}, "sites": [["Dy", "2c", 0.25, 0.25, 0.3498], ["Sc", "2a", 0.75, 0.25, 0], ["Sb", "2c", 0.25, 0.25, 0.7342]], "relaxed_in": "r²SCAN+rVV10", "starting_structure": "a calculated one from the Materials Project"}, "ground_state": {"method": "r²SCAN+rVV10", "program": "our DFT code", "energy_above_hull_meV_per_atom": 0, "magnetic_order_without_4f_moments": "ferromagnetic", "kind_of_order_is_decided_in_this_method": false}, "notes_on_the_results": {"notes": ["No value is given. PBEsol loses its moments, so the response would be of another state than the ground state's. Either state may be the real one.", "The remaining notes are on the crystal's structure and ground state.", "Learned potentials relaxed some other structures of this formula and put them higher, and DFT didn't calculate them, so one may still be lower.", "The magnetic order is undecided, since the lowest states are too close to rank with confidence. DFT often gives a metal weak moments, outside its 4f shells, that the real one lacks, so this one's may not be real. In the real crystal, ordered 4f spins can induce such weak moments, and set their order."]}, "run_times": {"this_property": ["Our DFT code, PBEsol single point, 3 runs (6 atoms): from 6 s (64 k-points, spin-polarised) to 37 s (576 k-points, spin-polarised) on 4 vCPUs, summing to 52 s.", "Our DFT code, PBEsol relaxation (6 atoms, 294 k-points, spin-polarised, 5 steps): 84 s on 4 vCPUs (Intel Xeon).", "Together these used 9.1 vCPU-minutes."]}}